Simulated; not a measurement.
{"material": "amorphous SiO₂/largely crystalline HfO₂ with an oxide layer of 50% In and 50% Zr", "family": "dipole layers between amorphous silica and largely crystalline hafnia", "design": {"dopant": "Zr", "codopant": "In", "share": 50}, "added_cations_1e14_per_cm2": {"In": 3.63, "Zr": 3.63}, "method": "Learned potentials made this structure. NEP89 quenched the two films, and PET-MAD relaxed them, and then, with every mass set to 25 u, melted the middle of the stack at 5000 K, held it at 3200 K for 4.5 ps, cooled it to 1400 K in 9 ps and then to 100 K, and relaxed it. r²SCAN at 500 eV (PAW, Γ point, dipole correction) then relaxed it for up to 12 steps, towards 0.12 eV/Å. Atoms tagged 0 stayed where the potentials put them, and those tagged 2 moved as one body. The undoped stacks' and crystalline oxides' values were calculated beforehand in the DFT code, with the same PAW files. A threshold shift is the vacuum step of a blank, which is the same stack with a layer of HfO₂, less this stack's.", "check_against_measurements": "This method missed its check: for six elements, differences between mean shifts were 0.32 V off, where 0.25 was allowed and predicting no change gives 0.44. That supports a large change's direction, and not its size. The other quantities are unchecked. No measured shift was compared for In. No measured shift was compared for Zr.", "limits": "There is no silicon channel, gate metal or fixed charge, and the layer was put at the interface by hand. The potentials have no explicit long-range electrostatics. PET-MAD's energies favour large dipoles more than r²SCAN's do, so it probably exaggerates differences between layers. The slab's free faces can set its gap. The melt's height is fixed by an assumed volume for each oxide, which the added thickness mostly repeats.", "note": "This is one small glass. Its step scatters from glass to glass by 0.6 to 1.2 V, depending on the layer, so only the mean of many is a prediction. A state's shares are as the DFT code divides it among the atoms, and another division would give other shares.", "zero_of_the_shifts": "The blank only adds HfO₂ to HfO₂, which should shift nothing, yet its vacuum step lies 0.26 ± 0.05 V from that of the stack with no layer, for an unknown cause. So the zero of these shifts is unsure by about that much, and those from the blank were mostly more negative than the measured ones. This layer's mean shift is negative from the blank and positive from the stack with no layer, so the calculation doesn't show which way it moves a threshold.", "threshold_shift_of_all_cells_V": {"mean": -0.121, "standard_error": 0.066, "cells": 128, "mean_from_the_stack_with_no_layer": 0.144}, "r2SCAN": {"vacuum_step_hafnia_less_silica_eV": -0.474, "slab_gap_eV": 3.368, "highest_filled_state_shares": {"O": 0.95, "Si": 0.0, "Hf": 0.04, "Zr": 0.0, "In": 0.0}, "lowest_empty_state_shares": {"O": 0.56, "Si": 0.07, "Hf": 0.01, "Zr": 0.06, "In": 0.29}, "threshold_shift_V": -1.303, "largest_force_left_eV_per_angstrom": 0.083, "dopants": {"In": {"effective_coordination_number": 4.42, "oxygen_bond_angstrom": 2.101, "share_of_its_oxygens_on_Si": 0.67, "share_of_its_oxygens_on_Hf": 0.39}, "Zr": {"effective_coordination_number": 4.82, "oxygen_bond_angstrom": 2.056, "share_of_its_oxygens_on_Si": 0.47, "share_of_its_oxygens_on_Hf": 0.53}}, "Si_O_Si_bridges": 38, "oxygens_on_one_Si": 20, "O_O_bonds": 0}, "structure_from_the_learned_potentials": {"cell_angstrom": [10.5, 10.5, 30.0], "elements": "O O Si O Si Si Si O O O O Si O O O O O O O Si O Si O Si O Si Si O O Si O Si O O O O O Si O O Si O Si Si O O Si O O O O Si Si O O O Si O Si O O O O O O O O Si O Si Si O O O O O Hf O O Hf Hf Hf O O Hf O O O O O Hf O O Hf Hf Hf Hf O O O O O Hf O Hf O O O Hf O O O O O O O Hf Hf Hf Hf Hf O Hf Hf O O O O O O Hf O O Hf O O O Hf O O Hf O O O O O Zr O O O O O O O O In O Zr O Zr O In Zr In O In", "tags": "1010111001001001011010101001001001000011101110100000010011100111011000101121211111112112222112121211112112212112222211111121211111112111122111111111111111111111111111", "positions_angstrom": [[6.16, 10.411, 14.1], [4.858, 1.587, 7.859], [5.006, 6.892, 9.701], [4.294, 5.002, 6.937], [2.075, 0.777, 11.042], [6.24, 0.841, 12.818], [0.709, 8.78, 16.782], [9.667, 4.363, 6.341], [8.791, 8.791, 8.485], [3.417, 1.244, 10.226], [9.619, 6.216, 8.005], [8.195, 3.984, 6.962], [2.788, 3.348, 14.808], [8.882, 0.385, 5.39], [7.023, 5.058, 6.606], [8.334, 5.857, 10.229], [2.601, 3.229, 6.126], [5.608, 0.062, 11.543], [9.637, 3.716, 10.954], [2.325, 1.642, 6.226], [6.843, 5.993, 12.982], [7.65, 1.052, 6.236], [1.103, 1.436, 15.583], [9.894, 7.629, 8.741], [7.634, 8.882, 11.725], [5.708, 5.776, 7.194], [1.197, 8.036, 6.465], [9.668, 8.58, 17.163], [0.794, 8.129, 8.063], [0.125, 5.529, 6.911], [5.819, 8.24, 10.147], [8.999, 10.402, 8.49], [2.305, 1.253, 7.829], [3.912, 5.037, 13.146], [0.942, 1.291, 5.484], [7.701, 0.554, 7.788], [5.988, 5.991, 8.782], [3.509, 1.893, 8.736], [9.017, 0.233, 10.092], [10.115, 9.575, 12.212], [2.476, 4.404, 13.652], [0.524, 9.231, 5.613], [8.7, 10.159, 11.559], [5.893, 8.952, 11.565], [1.815, 7.944, 12.294], [8.339, 3.732, 8.559], [7.969, 5.669, 14.17], [3.242, 3.494, 8.746], [4.696, 9.592, 7.302], [5.389, 7.23, 6.532], [7.774, 2.646, 6.183], [4.857, 0.524, 6.601], [4.173, 8.086, 7.21], [6.95, 3.636, 10.796], [3.883, 7.493, 8.704], [3.593, 0.827, 5.617], [8.287, 4.234, 10.124], [1.539, 9.847, 10.402], [0.834, 8.719, 11.308], [1.544, 5.079, 7.571], [6.196, 0.616, 5.703], [7.919, 0.802, 12.396], [1.482, 3.914, 12.455], [10.305, 7.735, 10.409], [0.556, 6.672, 5.845], [1.002, 1.957, 10.735], [4.482, 6.056, 10.942], [10.387, 0.167, 5.97], [2.803, 8.039, 6.349], [2.924, 4.26, 7.341], [0.309, 2.978, 11.785], [10.269, 0.291, 7.58], [5.038, 2.759, 21.34], [8.472, 0.988, 21.821], [6.083, 4.521, 22.786], [4.974, 8.248, 12.655], [1.808, 6.268, 23.763], [5.053, 6.242, 21.204], [0.333, 1.096, 20.025], [4.481, 4.612, 18.323], [7.082, 6.554, 17.334], [5.152, 9.479, 15.612], [8.89, 6.222, 18.263], [8.469, 8.056, 21.782], [9.493, 1.019, 23.541], [7.812, 2.93, 20.399], [9.09, 0.613, 17.783], [6.081, 1.021, 22.793], [8.279, 2.769, 23.887], [3.138, 8.019, 23.724], [6.971, 6.274, 22.168], [3.836, 7.929, 15.135], [3.768, 0.461, 15.6], [1.808, 9.765, 23.766], [3.95, 7.892, 21.804], [6.972, 2.77, 22.168], [1.658, 2.77, 19.893], [8.277, 6.263, 23.883], [7.592, 6.312, 20.245], [6.562, 1.325, 19.114], [3.048, 8.108, 19.777], [3.344, 4.19, 19.871], [9.495, 4.519, 23.528], [1.442, 7.328, 16.965], [6.786, 2.48, 17.498], [3.134, 1.017, 23.714], [0.056, 2.761, 22.825], [7.18, 8.366, 18.373], [6.971, 9.771, 22.171], [8.54, 4.682, 21.809], [2.694, 6.267, 21.949], [8.277, 9.765, 23.894], [0.056, 6.267, 22.827], [0.055, 9.765, 22.836], [6.081, 8.021, 22.795], [0.768, 4.514, 24.601], [4.07, 4.542, 21.895], [4.031, 1.056, 21.799], [5.996, 9.929, 18.875], [8.784, 4.605, 19.688], [0.633, 0.305, 14.078], [7.964, 2.54, 15.884], [9.493, 8.019, 23.537], [8.751, 7.963, 19.675], [3.136, 4.521, 23.713], [1.917, 5.804, 14.301], [4.698, 2.874, 17.25], [2.601, 9.7, 21.842], [0.195, 4.115, 19.941], [4.529, 9.174, 17.631], [3.315, 7.607, 17.884], [5.165, 9.788, 20.899], [0.768, 1.019, 24.61], [8.757, 1.222, 19.743], [0.073, 8.649, 19.968], [6.804, 8.215, 15.893], [2.537, 2.766, 21.87], [1.807, 2.766, 23.761], [0.767, 8.014, 24.608], [5.099, 6.565, 18.021], [1.622, 9.85, 19.892], [7.769, 9.843, 20.14], [8.825, 2.979, 18.307], [3.0, 1.011, 19.984], [1.701, 9.593, 17.828], [1.593, 2.518, 17.851], [10.07, 2.222, 16.789], [6.386, 0.286, 16.874], [10.199, 2.068, 13.014], [9.222, 0.565, 14.879], [8.558, 4.23, 13.677], [10.345, 4.024, 16.092], [2.992, 5.445, 17.322], [6.21, 2.406, 13.19], [7.381, 5.569, 15.642], [8.589, 6.902, 11.879], [9.116, 6.792, 13.825], [2.97, 2.037, 16.295], [6.578, 4.452, 18.162], [3.4, 7.179, 13.377], [2.106, 0.525, 12.642], [5.634, 4.617, 11.97], [8.292, 2.347, 13.939], [8.221, 9.77, 16.305], [0.879, 9.228, 15.229], [1.19, 5.431, 16.27]]}, "structure_after_r2SCAN": {"cell_angstrom": [10.5, 10.5, 30.0], "elements": "O O Si O Si Si Si O O O O Si O O O O O O O Si O Si O Si O Si Si O O Si O Si O O O O O Si O O Si O Si Si O O Si O O O O Si Si O O O Si O Si O O O O O O O O Si O Si Si O O O O O Hf O O Hf Hf Hf O O Hf O O O O O Hf O O Hf Hf Hf Hf O O O O O Hf O Hf O O O Hf O O O O O O O Hf Hf Hf Hf Hf O Hf Hf O O O O O O Hf O O Hf O O O Hf O O Hf O O O O O Zr O O O O O O O O In O Zr O Zr O In Zr In O In", "tags": "1010111001001001011010101001001001000011101110100000010011100111011000101121211111112112222112121211112112212112222211111121211111112111122111111111111111111111111111", "positions_angstrom": [[6.129, 10.618, 13.937], [4.858, 1.587, 7.859], [5.049, 6.954, 9.697], [4.294, 5.002, 6.937], [2.042, 0.839, 11.002], [6.243, 1.026, 12.644], [0.654, 9.018, 16.796], [9.667, 4.363, 6.341], [8.791, 8.791, 8.485], [3.419, 1.266, 10.223], [9.619, 6.216, 8.005], [8.195, 3.984, 6.962], [2.685, 3.451, 14.686], [8.882, 0.385, 5.39], [7.023, 5.058, 6.606], [8.348, 5.963, 10.179], [2.601, 3.229, 6.126], [5.666, 0.224, 11.351], [9.682, 3.853, 10.88], [2.325, 1.642, 6.226], [6.802, 6.164, 12.934], [7.65, 1.052, 6.236], [0.966, 1.606, 15.565], [9.894, 7.629, 8.741], [7.642, 9.017, 11.677], [5.708, 5.776, 7.194], [1.197, 8.036, 6.465], [9.614, 8.882, 17.233], [0.794, 8.129, 8.063], [0.125, 5.529, 6.911], [5.871, 8.323, 10.053], [8.999, 10.402, 8.49], [2.305, 1.253, 7.829], [3.948, 5.097, 13.118], [0.942, 1.291, 5.484], [7.701, 0.554, 7.788], [5.988, 5.991, 8.782], [3.509, 1.893, 8.736], [9.073, 0.285, 10.058], [10.125, 9.66, 12.172], [2.467, 4.527, 13.535], [0.524, 9.231, 5.613], [8.72, 10.274, 11.536], [5.924, 9.114, 11.438], [1.859, 8.036, 12.198], [8.339, 3.732, 8.559], [7.933, 5.814, 14.117], [3.242, 3.494, 8.746], [4.696, 9.592, 7.302], [5.389, 7.23, 6.532], [7.774, 2.646, 6.183], [4.857, 0.524, 6.601], [4.173, 8.086, 7.21], [6.978, 3.742, 10.758], [3.883, 7.493, 8.704], [3.593, 0.827, 5.617], [8.307, 4.334, 10.088], [1.506, 9.928, 10.333], [0.829, 8.805, 11.265], [1.544, 5.079, 7.571], [6.196, 0.616, 5.703], [7.918, 0.998, 12.227], [1.538, 4.051, 12.284], [10.308, 7.788, 10.396], [0.556, 6.672, 5.845], [1.0, 2.036, 10.654], [4.546, 6.204, 11.004], [10.387, 0.167, 5.97], [2.803, 8.039, 6.349], [2.924, 4.26, 7.341], [0.349, 3.097, 11.69], [10.269, 0.291, 7.58], [5.016, 3.061, 21.204], [8.443, 1.268, 21.68], [6.055, 4.827, 22.649], [4.982, 8.483, 12.544], [1.78, 6.573, 23.626], [5.033, 6.553, 21.087], [0.302, 1.422, 19.839], [4.424, 4.798, 18.112], [7.019, 6.781, 17.236], [5.134, 9.638, 15.431], [8.843, 6.474, 18.114], [8.436, 8.365, 21.636], [9.465, 1.324, 23.404], [7.788, 3.201, 20.272], [9.054, 0.948, 17.605], [6.054, 1.326, 22.656], [8.251, 3.074, 23.75], [3.11, 8.325, 23.587], [6.943, 6.579, 22.031], [3.853, 8.055, 14.958], [3.685, 0.578, 15.403], [1.78, 10.07, 23.629], [3.929, 8.194, 21.684], [6.944, 3.075, 22.031], [1.663, 3.07, 19.809], [8.249, 6.568, 23.746], [7.566, 6.603, 20.099], [6.552, 1.591, 18.935], [3.04, 8.414, 19.668], [3.33, 4.479, 19.716], [9.467, 4.825, 23.391], [1.369, 7.557, 17.012], [6.779, 2.695, 17.3], [3.106, 1.322, 23.577], [0.029, 3.066, 22.687], [7.097, 8.608, 18.261], [6.944, 10.076, 22.034], [8.507, 4.968, 21.668], [2.665, 6.57, 21.812], [8.249, 10.07, 23.756], [0.028, 6.572, 22.69], [0.028, 10.07, 22.699], [6.053, 8.326, 22.658], [0.74, 4.82, 24.463], [4.054, 4.856, 21.762], [4.018, 1.358, 21.677], [5.948, 10.191, 18.715], [8.739, 4.885, 19.56], [0.582, 0.423, 14.055], [8.028, 2.654, 15.729], [9.466, 8.325, 23.399], [8.734, 8.26, 19.503], [3.108, 4.826, 23.575], [1.906, 5.952, 14.116], [4.665, 3.05, 17.038], [2.583, 10.013, 21.719], [0.159, 4.378, 19.747], [4.5, 9.384, 17.46], [3.306, 7.833, 17.802], [5.147, 10.099, 20.757], [0.74, 1.325, 24.473], [8.706, 1.491, 19.605], [0.044, 8.974, 19.882], [6.798, 8.428, 15.774], [2.519, 3.074, 21.739], [1.779, 3.071, 23.624], [0.739, 8.319, 24.471], [5.048, 6.77, 17.945], [1.602, 10.146, 19.797], [7.74, 10.135, 19.971], [8.721, 3.285, 18.168], [2.977, 1.316, 19.855], [1.668, 9.9, 17.743], [1.656, 2.839, 17.741], [10.218, 2.636, 16.903], [6.337, 0.503, 16.714], [10.242, 2.24, 12.952], [9.124, 0.518, 14.534], [8.492, 4.385, 13.558], [10.305, 4.339, 15.977], [2.993, 5.69, 17.092], [6.172, 2.585, 13.045], [7.306, 5.723, 15.57], [8.57, 7.012, 11.839], [9.088, 6.932, 13.791], [2.944, 2.154, 16.155], [6.505, 4.664, 18.0], [3.495, 7.263, 13.201], [2.059, 0.608, 12.595], [5.685, 4.652, 12.002], [8.33, 2.479, 13.825], [8.216, 10.032, 16.18], [0.811, 9.362, 15.218], [1.184, 5.74, 16.077]]}, "run_times": ["melt and quench of 2 cells with the learned potential PET-MAD, 64 runs (166 atoms): 2,356 to 4,833 s each on 4 vCPUs (AMD EPYC, Intel Xeon).", "r²SCAN relaxation, 128 runs (166 atoms): 92 to 1,070 s each on 16 vCPUs (AMD EPYC, Intel Xeon).", "HSE06 single point, 4 runs (166 atoms): 469 to 972 s each on 16 vCPUs (AMD EPYC, Intel Xeon)."]}